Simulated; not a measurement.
{"formula": "FeNi5Cu2", "space_group": "I4/mmm", "property": "electric field gradients and quadrupole couplings", "method": {"name": "r²SCAN", "program": "our DFT code", "known_error": "In our tests on 74 crystals, none a known magnet or with a U, 83 quadrupole couplings lay typically 10% from the measured ones, but small ones can be far off, and in four salts with nearly degenerate d orbitals Fe's Mössbauer splittings were mostly 1.6 to 3 times too large."}, "notes": ["The gradients are for atoms at rest. Vzz is the tensor's principal value of largest size. A coupling is the size of eQVzz/h, for the isotope's tabulated quadrupole moment Q (Stone, IAEA, INDC(NDS)-0833, 2021). A site's number counts its element's sites in the structure's order.", "The gradients are those of the magnetic state, whose order, uneven filling of the orbitals or slight distortion can give a site a gradient or an asymmetry that the structure's symmetry forbids. Where it makes a site's atoms differ, the largest is given. An NQR line leaves out the hyperfine field of that order, which would split it.", "The remaining notes are on the crystal's structure and ground state.", "r²SCAN puts the magnetic metals Cr, Fe and Co too low in energy beside many of their compounds, so one that has been made can seem unstable, most of all where that element is among its competing phases.", "r²SCAN can give a metal moments that are too large, or that the real one lacks, and can choose the wrong order."], "caution": "Some of these results are doubtful; see the notes after them.", "values": {"sites": {"Fe": {"Vzz_1e21_V_per_m2": -1.26, "asymmetry": 0.0}, "Ni1": {"Vzz_1e21_V_per_m2": 0.86, "asymmetry": 0.0, "isotope": "61Ni", "quadrupole_coupling_size_MHz": 3.39, "highest_NQR_line_MHz": 1.69}, "Ni2": {"Vzz_1e21_V_per_m2": -1.02, "asymmetry": 0.17, "isotope": "61Ni", "quadrupole_coupling_size_MHz": 4.0, "highest_NQR_line_MHz": 2.01}, "Cu": {"Vzz_1e21_V_per_m2": 0.41, "asymmetry": 0.0, "Vzz_axis": "along c", "isotope": "63Cu", "quadrupole_coupling_size_MHz": 2.16, "highest_NQR_line_MHz": 1.08}}}, "structure": {"cell": {"a": 3.552, "c": 13.81}, "sites": [["Fe", "2a", 0, 0, 0], ["Ni", "2b", 0, 0, 0.5], ["Ni", "8g", 0, 0.5, 0.1226], ["Cu", "4e", 0, 0, 0.2505]], "relaxed_in": "r²SCAN", "starting_structure": "a calculated one from the Alexandria database"}, "ground_state": {"method": "r²SCAN", "program": "our DFT code", "energy_above_hull_meV_per_atom": 32, "magnetic_order": "ferromagnetic"}, "notes_on_the_results": {"notes": ["By Löwdin's projections, Cu's d orbitals hold 9.76 electrons, and dxy + dx²−y² − (dxz + dyz)/2 − dz² is +0.02, with z along the axis of Vzz. These counts move charge from anions to cations, so they compare only between sites with like neighbours, and to about 0.03 electron. A positive imbalance makes Vzz more positive, but uneven p orbitals, which aren't counted, often outweigh it.", "The gradient at Ni1 and Ni2 is less sure than the known error says. In our repeats of gradients over 0.3 × 10²¹ V/m² that passed our other checks, our DFT code's and VASP's sizes differed by over a quarter at 17 of 48 sites of Ni and 12 of 44 of Ir, against 4% of all others.", "At Fe, Ni1 and Ni2, a coarser mesh of k-points may change the gradient by up to a quarter, or by 0.04 × 10²¹ V/m² where it is small."]}, "run_times": {"this_property": ["Our DFT code, r²SCAN single point with electric field gradients, 2 runs (8 atoms, spin-polarised): 43 s (2,352 k-points) and 83 s (4,608 k-points) on 16 vCPUs (AMD EPYC).", "Our DFT code, r²SCAN single point (8 atoms, 1,024 k-points, spin-polarised): 1.9 min on 4 vCPUs (AMD EPYC).", "Together these used 41 vCPU-minutes."]}}